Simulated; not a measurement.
{"formula": "PbB4O7", "space_group": "Pmn2_1", "property": "point defect", "of": {"defect": "Tl on Pb's site"}, "method": {"name": "DD-RSH-CAM supercell at one k-point, with the atoms held where r²SCAN left them after a search in PBEsol, and corrected for its size", "program": "VASP 6.6.1, with our DFT code for the band gap and the permittivities, and pydefect 0.10.1 for the correction", "known_error": "Four deep acceptors' levels were 0.4 to 1.2 eV deeper than measured."}, "notes": ["Charges from +1 to −1 were calculated, in a supercell of 120 atoms whose images lie 9.6 Å apart. There, at one mean-value k-point, away from Γ, VASP relaxed nine defect structures with PBEsol, and then, with r²SCAN, the best at each charge that the defect held. A relaxation stops, often at its first step in the second functional, once it is predicted to gain under 4 meV more in the first or 8 meV in the second, and that gain is counted. One that runs out of steps may have up to 50 meV left. The size correction (after Kumagai and Oba) uses a static permittivity of 12 to 22 by axis.", "Spin–orbit coupling is left out, and could move a level in the 6p shell of Tl by half an eV or more, though hardly one in its 6s shell.", "Only the nearest neighbours are listed, so longer bonds may be left out.", "In our tests on nine oxides of Zn, Cd or main-group metals, DD-RSH-CAM's gap was always wider than the measured one, by 0.7 eV on average. So this gap may be too wide, and levels may lie nearer one edge or both than is given.", "The remaining notes are on the crystal's structure and ground state.", "The gap in r²SCAN is typically 20 to 30% too narrow, by our tests.", "With spin–orbit coupling a gap in r²SCAN is usually too narrow, so it needn't be nearer the real one than the gap without."], "caution": "Some of these results are doubtful; see the notes after them.", "structure": {"cell": {"a": 10.858, "b": 4.46, "c": 4.249}, "sites": [["Pb", "2a", 0, 0.1962, 0], ["B", "4b", 0.1221, 0.6741, 0.4926], ["B", "4b", 0.2485, 0.8233, 0.9653], ["O", "2a", 0, 0.7641, 0.3852], ["O", "4b", 0.1367, 0.7304, 0.8245], ["O", "4b", 0.1446, 0.3609, 0.419], ["O", "4b", 0.2194, 0.872, 0.3197]], "relaxed_in": "r²SCAN", "starting_structure": "a measured one from the Crystallography Open Database"}, "values": {"host_band_gap_eV": 6.88, "stable_charges": [1, 0, -1], "transition_levels": [{"charges": "+1/0", "above_valence_band_eV": 1.66, "below_conduction_band_eV": 5.21}, {"charges": "0/-1", "above_valence_band_eV": 2.35, "below_conduction_band_eV": 4.52}]}, "ground_state": {"method": "r²SCAN", "program": "our DFT code", "energy_above_hull_meV_per_atom": 0, "magnetic_order": "none"}, "notes_on_the_results": {"notes": ["VASP then ran DD-RSH-CAM on three of the defect's structures and on the perfect cell, with the atoms held. Those are the states that were stable in r²SCAN or might become so, and the hybrid hasn't tested any other charge. The valence-band top is the perfect cell's highest level, moved by r²SCAN's step from its k-point to the true top, and the gap of 6.9 eV is DD-RSH-CAM's by our DFT code. These values leave out spin–orbit coupling, which narrows the ground state's gap by 0.58 eV. DD-RSH-CAM's share of exact exchange falls from 100% at short range to 27% at long range, which is the inverse of the crystal's electronic permittivity, and is half way between at 0.3 Å.", "As the Fermi level rises through the gap, the defect's charge goes from +1 to 0, then −1. (+1/0) lies 1.66 eV above the valence-band top and 5.21 eV below the conduction-band bottom. (0/−1) lies 2.35 eV above the valence-band top and 4.52 eV below the conduction-band bottom.", "Counting from the valence-band top, the study from r²SCAN's energies, in HSE06's gap of 5.6 eV, has (+1/0) at 1.09 eV; (0/−1) at 1.67 eV. That puts (+1/0) 4.54 eV and (0/−1) 3.95 eV below HSE06's conduction-band bottom.", "At a charge of −1, it has 15 O at 2.61 to 3.18 Å, where Pb had 15 O at 2.48 to 3.25 Å. At a charge of 0, with one unpaired electron and 55% of the atoms' spin on one Tl, it has 10 O at 2.47 to 3.07 Å, where Pb had 10 O at 2.48 to 3.02 Å. At a charge of +1, it has 10 O at 2.32 to 3.15 Å, where Pb had 10 O at 2.48 to 3.02 Å.", "At a charge of +1, DD-RSH-CAM leaves a force of 0.9 eV/Å, net of any in the perfect cell, on an atom, so that state might gain up to some tenths of an eV by relaxing."]}, "run_times": {"this_property": ["Our DFT code, r²SCAN DFPT permittivity and Born charges with their ground state (24 atoms, 60 k-points, further k-points of its own for the field's response): 13 s on 16 vCPUs (AMD EPYC).", "Our DFT code, RPA@r²SCAN dielectric matrix at one q-point with its ground state (24 atoms, 4 k-points, 858 empty bands, 150 eV screening cutoff): 24 s on 16 vCPUs (Intel Xeon).", "Our DFT code, DD-RSH-CAM single point (24 atoms, 36 k-points): 37 s on 16 vCPUs (Intel Xeon).", "Our DFT code, DD-RSH-CAM's screened stand-in single point with band energies (24 atoms, 36 k-points, bands at 3 k-points): 79 s on 16 vCPUs (Intel Xeon).", "Our DFT code, r²SCAN single point (24 atoms, 60 k-points): 11 s on 4 vCPUs (AMD EPYC).", "Our DFT code, HSE06 single point with band energies (24 atoms, 36 k-points, bands at 3 k-points): 42 s on 16 vCPUs (AMD EPYC).", "Our DFT code, r²SCAN single point with band energies (24 atoms, 147 k-points, bands at 4 k-points): 23 s on 4 vCPUs (Intel Xeon).", "Our DFT code, r²SCAN DFPT Γ-point phonons, permittivity and Born charges with their ground state (24 atoms, 60 k-points, further k-points of its own for the field's response): 50 s on 16 vCPUs (AMD EPYC).", "pydefect, finite-size charge corrections, 10 runs: 1 to 3 s each on 4 vCPUs (AMD EPYC), summing to 26 s.", "Its runs, timed or not, include those on the perfect crystal, and the semilocal search for the defect's structures."]}}